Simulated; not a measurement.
{"formula": "MgZn5Ga6", "space_group": "P2/m", "property": "plasma frequency and Fermi velocity", "method": {"name": "r²SCAN", "program": "The DFT code and BoltzTraP2 26.3.1", "known_error": "In our tests on 28 metals, its plasma frequencies missed the measured ones by 13% in the median and were mostly too high, most of all in the magnets Fe and FeSn, at 1.7 and 2.6 times the measured."}, "notes": ["BoltzTraP2 interpolated the bands from 16336 irreducible k-points. The sums over the Fermi surface are at 300 K, without spin–orbit coupling. The plasma frequency is Drude's, unscreened. All electrons are taken to have one mean free path λ, which isn't calculated. Correlations that make electrons heavier are left out."], "structure": {"cell": {"a": 4.842, "b": 5.751, "c": 7.001, "beta": 89.67}, "sites": [["Mg", "1a", 0, 0, 0], ["Zn", "1b", 0, 0.5, 0], ["Zn", "2m", 0.3407, 0, 0.6615], ["Zn", "2n", 0.3327, 0.5, 0.6659], ["Ga", "2j", 0.5, 0.2563, 0], ["Ga", "4o", 0.1658, 0.2534, 0.3365]], "relaxed_in": "r²SCAN", "starting_structure": "a calculated one from the Alexandria database"}, "values": {"plasma_frequency_eV": 9.78, "rms_fermi_velocity_1e5_m_per_s": 13.7, "resistivity_times_mean_free_path_1e-16_ohm_m2": 7.46, "lowest_plasma_frequency_eV": 9.25, "highest_plasma_frequency_eV": 10.28, "resistivity_times_mean_free_path_along_best_axis_1e-16_ohm_m2": 6.83, "resistivity_times_mean_free_path_along_worst_axis_1e-16_ohm_m2": 8.38}, "ground_state": {"method": "r²SCAN", "program": "dft", "energy_above_hull_meV_per_atom": 109, "magnetic_order": "none"}, "notes_on_the_results": {"notes": ["The plasma frequency is 10.28 eV along b, 9.79 along [10−1] and 9.25 at 21° from [101], with a root mean square of 9.78. On their own k-mesh, these sums have 0.32 states per eV and atom at the Fermi level.", "The resistivity times λ is 6.83 × 10⁻¹⁶ Ω m² along b, 7.34 at 2° from [10−1] and 8.38 at 18° from [101], with a harmonic mean of 7.46."]}, "run_times": {"this_property": ["r²SCAN single point with band energies, 19 runs (12 atoms, 240 k-points): from 12 s (bands at 109 k-points) to 71 s (bands at 1,980 k-points) on 16 vCPUs, summing to 13 min.", "BoltzTraP2, band interpolation and Boltzmann transport, 4 runs (12 atoms, 6 bands): from 16 s (314 irreducible k-points) to 42 s (2,108 irreducible k-points) on 4 vCPUs (AMD EPYC), summing to 99 s.", "BoltzTraP2, band interpolation and Boltzmann transport, 2 runs (12 atoms, 6 bands): 3.2 min (5,940 irreducible k-points) and 16 min (16,336 irreducible k-points) on 32 vCPUs.", "Together these used 13 vCPU-hours."]}}